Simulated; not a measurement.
{"formula": "NaCePu2Se4", "space_group": "P2/m", "property": "orbital make-up of the electronic states", "method": {"name": "r²SCAN+rVV10, with Löwdin's projections of the states", "program": "our DFT code", "known_error": "In our tests on 61 crystals, our DFT code and VASP agreed within 0.05 eV on a centre and 1 point on a share nine times in ten, but another choice of orbitals often changes a share by 10 to 60% of itself, and typically moves a centre by 0.1 eV, or by 0.3 for an early metal's d and 0.7 for a metal's p."}, "notes": ["Our DFT code projects the states on free atoms' orbitals, made orthogonal by Löwdin's method, and our own script averages over energy, so counts and shares are approximate.", "A shell's centre is the mean energy of the middle 80% of its filled states, over all its element's atoms, and its marks are the means around their 10% and 90% points. Its count includes its share of the bonds, so a formally empty shell has one too.", "Energies are from the Fermi level, and states are counted down to −12 eV, or −17 for Ce 5d, Pu 6d and Se 4p. A shell may have gaps between its marks, so its centre is a mean and needn't be a level. Weight in a distant band can pull a mark far out, and the centre too.", "In reality the 5f states of Pu are much changed by spin–orbit coupling and by correlation, which are left out, so their figures are only a rough guide.", "Densities of states are of both spins, and are converged to about 5%, except beside narrow peaks and in dips. Those at the Fermi level are averaged over about 0.1 eV, so beside a steep edge they take in its tail.", "The rest of the states lies in shells that aren't named, such as most elements' outer s, or in no orbital, as between the atoms. Most metals' empty p shells aren't projected on, so their neighbours' counts and shares take in part of that weight.", "The d shells of Ce and Pu are wide enough to take in part of the neighbours' states, so their weight in the filled states and at the Fermi level can be too high.", "These states are calculated without spin–orbit coupling, which would split Ce 4f and Se 4p.", "The remaining notes are on the crystal's structure and ground state.", "r²SCAN leaves the 4f electron of trivalent Ce at the Fermi level, which can make an insulator a metal. A partly filled 4f shell has several states in r²SCAN, and a calculation can end in one that is up to 0.1 eV per atom above the lowest.", "A partly filled 5f shell has several states in r²SCAN, and a calculation can end in one that is up to 0.1 eV per atom above the lowest, with another gap and another ranking of the magnetic orders. In our tests, r²SCAN's volumes for metals with moments on plutonium ran from 6% too small to 10% too large.", "The ground state's moments on plutonium are the spins alone, without the orbital moments that spin–orbit coupling brings. The real moments on plutonium, and their order, may be quite different, and in many such metals they vanish.", "DFT can miss strong correlation in the 5f bands of plutonium, so the real states at the Fermi level may be quite different.", "r²SCAN+rVV10 can give a metal moments that are too large, or that the real one lacks, and can choose the wrong order."], "structure": {"cell": {"a": 7.205, "b": 4.185, "c": 7.358, "beta": 109.13}, "sites": [["Na", "1a", 0, 0, 0], ["Ce", "1e", 0.5, 0.5, 0], ["Pu", "1f", 0, 0.5, 0.5], ["Pu", "1g", 0.5, 0, 0.5], ["Se", "2m", 0.2466, 0, 0.7476], ["Se", "2n", 0.251, 0.5, 0.2525]], "relaxed_in": "r²SCAN+rVV10", "starting_structure": "a calculated one from the Alexandria database"}, "values": {"filled_shells": {"Ce 5d": {"electrons_per_atom": 1.9, "centre_eV": null, "lower_mark_eV": null, "upper_mark_eV": -0.5}, "Ce 4f": {"electrons_per_atom": 1.2, "centre_eV": -0.69, "lower_mark_eV": -2.5, "upper_mark_eV": -0.4}, "Pu 6d": {"electrons_per_atom": 2.0, "centre_eV": null, "lower_mark_eV": null, "upper_mark_eV": -0.6}, "Pu 5f": {"electrons_per_atom": 5.5, "centre_eV": -0.86, "lower_mark_eV": -1.9, "upper_mark_eV": -0.2}, "Se 4p": {"electrons_per_atom": 4.5, "centre_eV": -3.89, "lower_mark_eV": -5.0, "upper_mark_eV": -3.0}}, "states_at_the_fermi_level_per_eV_per_atom": 0.49, "mean_states_per_eV_per_atom_in_ranges_from_the_fermi_level": {"−1.5 to 0 eV": 1.08, "−0.3 to 0 eV": 0.89, "0 to 0.3 eV": 0.69, "0 to 1.5 eV": 1.38}, "shares_at_the_fermi_level_percent": {"Pu 5f": 75, "Pu 6d": 11, "Ce 5d": 6, "Ce 4f": 4, "Se 4p": 2, "the rest": 2}, "states_at_the_fermi_level_per_eV_per_atom_of_its_element": {"Ce 5d": 0.22, "Ce 4f": 0.17, "Pu 6d": 0.22, "Pu 5f": 1.47, "Se 4p": 0.02}}, "ground_state": {"method": "r²SCAN+rVV10", "program": "our DFT code", "energy_above_hull_meV_per_atom": 15, "magnetic_order": "antiferromagnetic"}, "notes_on_the_results": {"notes": ["Part of Ce 5d lies far down, among the s bands, which pull its lower mark down to −10.4 eV, and can pull its centre too, which comes out at −3.82 eV, so neither is given as a value.", "Part of Pu 6d lies far down, among the s bands, which pull its lower mark down to −13.7 eV, and can pull its centre too, which comes out at −4.77 eV, so neither is given as a value.", "Within 1.5 eV of the Fermi level the density of states, per eV and atom and averaged over about 0.1 eV, is highest (2.90) at +1.35 eV. Unaveraged, it is under 0.002, as in a gap or a very light band, from about −2.62 to −1.47 eV."]}, "run_times": {"this_property": ["Our DFT code, r²SCAN+rVV10 single point with density of states (16 atoms, 135 k-points, 800-point k-mesh for the density of states, spin-polarised): 10 min on 16 vCPUs (Intel Xeon)."]}}